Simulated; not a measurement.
{"formula": "Ni3(PO4)2", "space_group": "P-1", "property": "band gap", "method": {"name": "HSE06, without phonons or spin–orbit coupling", "program": "dft", "known_error": "In our tests on 44 magnetic insulators of 3d metals, HSE06 missed the measured gap, mostly an edge of absorption, by 0.7 eV on average, and was usually too wide."}, "notes": ["Whether the gap is direct is judged in the zone of the magnetic cell, which is twice as large as the crystal's primitive cell and folds its bands.", "Excitations within a partly filled d shell can absorb light far below this gap.", "The remaining notes are on the crystal's structure and ground state.", "r²SCAN+U can choose the wrong magnetic order, or give one to a crystal that really has none."], "values": {"band_gap_eV": 4.07, "gap_type": "indirect", "least_direct_gap_eV": 4.11, "sizes_of_the_largest_moments_within_atomic_spheres_μB": {"Ni": 1.73}}, "measured": ["Measured on Ni3(PO4)2 (P21/c): band gap 4.74 eV (powder, diffuse reflectance)."], "structure": {"cell": {"a": 4.839, "b": 5.189, "c": 6.375, "alpha": 74.82, "beta": 87.43, "gamma": 66.96}, "sites": [["Ni", "1a", 0, 0, 0], ["Ni", "2i", 0.3044, 0.2408, 0.3002], ["P", "2i", 0.3551, 0.3723, 0.7772], ["O", "2i", 0.1379, 0.6881, 0.6902], ["O", "2i", 0.2487, 0.2268, -0.0093], ["O", "2i", 0.3274, 0.6365, 0.1786], ["O", "2i", 0.3839, 0.1847, 0.6186]], "relaxed_in": "r²SCAN+U (U = 2.4 eV on Ni)", "starting_structure": "a calculated one from the Open Quantum Materials Database"}, "ground_state": {"method": "r²SCAN+U", "program": "dft", "energy_above_hull_meV_per_atom": 52, "band_gap_eV": 2.88, "magnetic_order": "antiferromagnetic"}, "notes_on_the_results": {"notes": ["The remaining notes are on the crystal's structure and ground state.", "The crystal lies 52 meV per atom above another structure of this formula, a measured one (COD 9005770) in space group P2_1/c."]}, "run_times": {"this_property": ["HSE06 single point with band energies (26 atoms, 36 k-points, bands at 6 k-points, spin-polarised): 63 s on 16 vCPUs (AMD EPYC)."]}}